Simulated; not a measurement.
{"material": "amorphous SiO₂/largely crystalline HfO₂ with an oxide layer of 75% Eu and 25% Pr", "family": "dipole layers between amorphous silica and largely crystalline hafnia", "design": {"dopant": "Eu", "codopant": "Pr", "share": 25}, "added_cations_1e14_per_cm2": {"Eu": 5.44, "Pr": 1.81}, "method": "Learned potentials made this structure. NEP89 quenched the two films, and PET-MAD relaxed them, and then, with every mass set to 25 u, melted the middle of the stack at 5000 K, held it at 3200 K for 4.5 ps, cooled it to 1400 K in 9 ps and then to 100 K, and relaxed it. r²SCAN in VASP at 420 eV (PAW, Γ point, dipole correction) then relaxed it for up to 12 steps, towards 0.12 eV/Å. Atoms tagged 0 stayed where the potentials put them, and those tagged 2 moved as one body. A threshold shift is the vacuum step of a blank, which is the same stack with a layer of HfO₂, less this stack's. The learned potential is poor for open 4f shells, so it melted Y in place of Eu, and only the DFT relaxation tells the two apart. There Eu is trivalent, with its 4f electrons held in the core, so their levels are left out of the gap. The learned potential is poor for open 4f shells, so it melted La in place of Pr, and only the DFT relaxation tells the two apart. There Pr is trivalent, with its 4f electrons held in the core, so their levels are left out of the gap. Our DFT code has no PAW file of Eu, Gd or Yb with 4f in the core, so VASP calculated these cells. The undoped ones are our DFT code's.", "check_against_measurements": "This method missed its check: for six elements, differences between mean shifts were 0.32 V off, where 0.25 was allowed and predicting no change gives 0.44. That supports a large change's direction, and not its size. The other quantities are unchecked. No measured shift was compared for Eu. No measured shift was compared for Pr.", "limits": "There is no silicon channel, gate metal or fixed charge, and the layer was put at the interface by hand. The potentials have no explicit long-range electrostatics. PET-MAD's energies favour large dipoles more than r²SCAN's do, so it probably exaggerates differences between layers. The slab's free faces can set its gap. The melt's height is fixed by an assumed volume for each oxide, which the added thickness mostly repeats.", "note": "This is one small glass. Its step scatters from glass to glass by 0.6 to 1.2 V, depending on the layer, so only the mean of many is a prediction. A state's shares are of its weight inside VASP's PAW spheres, and another division would give other shares.", "caution": "Some of these results are doubtful; see the notes after them.", "zero_of_the_shifts": "The blank only adds HfO₂ to HfO₂, which should shift nothing, yet its vacuum step lies 0.26 ± 0.05 V from that of the stack with no layer, for an unknown cause. So the zero of these shifts is unsure by about that much, and those from the blank were mostly more negative than the measured ones.", "threshold_shift_of_all_cells_V": {"mean": -0.383, "standard_error": 0.066, "cells": 128, "mean_from_the_stack_with_no_layer": -0.118}, "r2SCAN": {"vacuum_step_hafnia_less_silica_eV": -1.576, "slab_gap_eV": 3.86, "highest_filled_state_shares": {"O": 0.88, "Si": 0.0, "Hf": 0.02, "Pr": 0.0, "Eu": 0.11}, "lowest_empty_state_shares": {"O": 0.15, "Si": 0.0, "Hf": 0.85, "Pr": 0.0, "Eu": 0.0}, "threshold_shift_V": 0.286, "largest_force_left_eV_per_angstrom": 0.316, "dopants": {"Eu": {"effective_coordination_number": 5.0, "oxygen_bond_angstrom": 2.308, "share_of_its_oxygens_on_Si": 0.62, "share_of_its_oxygens_on_Hf": 0.29}, "Pr": {"effective_coordination_number": 5.21, "oxygen_bond_angstrom": 2.411, "share_of_its_oxygens_on_Si": 0.45, "share_of_its_oxygens_on_Hf": 0.45}}, "Si_O_Si_bridges": 42, "oxygens_on_one_Si": 12, "O_O_bonds": 0}, "structure_from_the_learned_potentials": {"cell_angstrom": [10.5, 10.5, 30.0], "elements": "O Si O Si O O O Si Si Si Si O O O O O O O Si O O O O O O O O Si Si O O O Si Si Si Si O O O O O Si O Si Si O O Si O O O Si Si Si O O Si O O O O O O O O O O Si Si O O Si O O O Hf Hf O O O O Hf Hf O O Hf O O O Hf Hf O Hf O O O O O O Hf Hf Hf O Hf Hf O O O O O O O O O Hf Hf Hf O O O O Hf Hf O O O Hf O O Hf O Hf Hf O Hf O O O O Hf O O O O O Pr Eu O O O O O Eu Eu O O O Eu O O Pr Eu Eu O", "tags": "00011100100010000111001100100010110000110000111000011111110011111011111012211122112222122111112111222211121111111112222122222211112121212212222211111111111111111111", "positions_angstrom": [[5.39, 8.342, 6.107], [2.246, 3.444, 6.191], [2.34, 6.485, 8.175], [3.579, 9.032, 11.153], [9.017, 5.358, 10.856], [5.141, 7.506, 14.738], [1.194, 2.421, 5.473], [0.856, 8.887, 6.689], [7.852, 4.395, 10.338], [4.861, 2.137, 6.805], [2.404, 6.354, 6.546], [0.125, 1.775, 7.798], [9.812, 9.412, 10.65], [1.341, 10.381, 6.252], [5.27, 7.155, 8.422], [6.27, 3.005, 6.817], [5.158, 4.375, 8.666], [3.548, 3.014, 10.652], [2.624, 1.676, 11.088], [4.647, 6.059, 12.523], [3.773, 2.955, 5.898], [7.704, 4.504, 8.701], [9.156, 8.102, 12.849], [5.532, 3.706, 13.218], [3.962, 6.274, 6.177], [1.108, 8.76, 8.287], [2.476, 8.102, 10.399], [6.443, 4.4, 7.67], [5.823, 9.786, 6.721], [7.312, 9.922, 6.132], [7.578, 0.263, 10.572], [1.628, 7.661, 5.951], [6.067, 5.161, 12.672], [7.254, 1.71, 11.185], [0.986, 2.712, 8.778], [5.941, 8.342, 9.278], [6.418, 5.698, 6.678], [5.719, 9.681, 8.349], [3.281, 0.157, 11.15], [9.62, 0.331, 12.855], [4.353, 1.982, 8.356], [0.433, 1.247, 6.295], [5.031, 0.62, 6.247], [8.786, 10.09, 6.684], [10.038, 9.352, 12.3], [5.039, 8.635, 10.587], [3.741, 8.701, 12.768], [1.553, 7.498, 9.188], [9.752, 8.802, 6.421], [9.444, 0.815, 5.833], [1.853, 4.984, 5.856], [4.832, 2.94, 14.521], [0.051, 5.253, 10.388], [4.111, 7.264, 13.541], [3.484, 3.832, 14.741], [5.728, 3.211, 15.835], [8.406, 0.822, 13.81], [5.905, 2.237, 10.437], [0.121, 3.906, 9.426], [8.699, 10.322, 8.3], [7.526, 8.317, 9.629], [6.512, 4.882, 11.117], [7.14, 5.924, 13.554], [0.269, 6.663, 9.618], [1.498, 1.705, 9.943], [2.088, 3.343, 7.79], [1.034, 5.307, 11.644], [8.466, 9.68, 9.776], [4.78, 2.992, 9.55], [8.292, 2.886, 10.772], [7.283, 1.508, 12.799], [5.295, 6.881, 6.821], [0.962, 0.516, 20.907], [7.783, 0.512, 24.523], [7.455, 9.262, 22.709], [4.752, 5.762, 20.355], [7.265, 0.242, 19.317], [3.444, 1.981, 19.072], [10.224, 0.517, 24.472], [4.926, 9.268, 22.513], [7.581, 7.827, 16.97], [2.283, 3.971, 19.082], [1.092, 4.012, 22.998], [2.532, 4.011, 24.525], [4.973, 7.516, 24.471], [8.929, 5.762, 24.098], [8.503, 6.109, 19.447], [7.783, 4.012, 24.527], [2.206, 2.262, 22.71], [10.277, 2.144, 20.376], [7.11, 7.503, 18.817], [0.129, 0.079, 18.513], [7.551, 4.21, 19.058], [8.802, 0.788, 20.457], [2.533, 0.511, 24.524], [0.961, 5.596, 18.92], [3.694, 4.017, 20.623], [7.94, 0.3, 17.512], [7.455, 2.263, 22.711], [3.677, 5.761, 24.099], [3.678, 9.26, 24.098], [6.342, 4.013, 22.999], [0.859, 2.486, 18.657], [10.192, 5.646, 20.414], [10.298, 9.375, 20.202], [2.205, 9.262, 22.71], [6.202, 4.084, 20.812], [6.023, 7.486, 20.805], [8.405, 8.938, 19.563], [0.956, 3.946, 20.88], [1.917, 0.752, 16.189], [6.519, 2.28, 18.939], [2.299, 4.035, 17.088], [3.472, 7.412, 20.479], [4.955, 2.422, 20.355], [1.092, 0.512, 22.999], [8.929, 2.262, 24.1], [10.224, 4.017, 24.468], [10.178, 2.269, 22.514], [0.625, 7.521, 20.894], [7.784, 7.512, 24.524], [1.093, 7.512, 22.996], [8.928, 9.262, 24.099], [2.533, 7.51, 24.522], [10.177, 9.271, 22.512], [10.176, 5.771, 22.513], [4.531, 9.104, 20.397], [9.774, 7.725, 15.414], [5.676, 0.496, 20.795], [2.104, 7.402, 18.773], [2.205, 5.76, 22.71], [1.992, 0.704, 18.178], [6.342, 7.512, 22.998], [2.898, 9.563, 19.146], [6.342, 0.511, 22.998], [9.018, 3.787, 20.325], [7.456, 5.761, 22.712], [10.224, 7.517, 24.469], [0.257, 8.171, 18.54], [3.678, 2.261, 24.1], [4.928, 2.268, 22.516], [4.973, 4.016, 24.471], [4.974, 0.513, 24.47], [4.926, 5.77, 22.514], [2.146, 2.016, 12.599], [0.371, 3.377, 16.07], [7.42, 2.085, 16.423], [2.702, 6.6, 14.029], [0.728, 4.74, 14.406], [6.074, 5.691, 18.686], [8.965, 1.945, 14.879], [4.43, 1.395, 14.265], [2.623, 0.311, 14.049], [9.454, 9.11, 17.013], [7.78, 10.104, 14.676], [1.042, 9.122, 12.909], [2.642, 7.453, 16.951], [0.423, 6.96, 13.823], [8.54, 3.644, 17.427], [5.839, 9.204, 18.89], [3.867, 5.669, 16.332], [2.445, 4.417, 12.977], [7.584, 7.833, 14.575], [3.5, 5.664, 18.728]]}, "structure_after_r2SCAN": {"cell_angstrom": [10.5, 10.5, 30.0], "elements": "O Si O Si O O O Si Si Si Si O O O O O O O Si O O O O O O O O Si Si O O O Si Si Si Si O O O O O Si O Si Si O O Si O O O Si Si Si O O Si O O O O O O O O O O Si Si O O Si O O O Hf Hf O O O O Hf Hf O O Hf O O O Hf Hf O Hf O O O O O O Hf Hf Hf O Hf Hf O O O O O O O O O Hf Hf Hf O O O O Hf Hf O O O Hf O O Hf O Hf Hf O Hf O O O O Hf O O O O O Pr Eu O O O O O Eu Eu O O O Eu O O Pr Eu Eu O", "tags": "00011100100010000111001100100010110000110000111000011111110011111011111012211122112222122111112111222211121111111112222122222211112121212212222211111111111111111111", "positions_angstrom": [[5.39, 8.342, 6.107], [2.246, 3.444, 6.191], [2.34, 6.485, 8.175], [3.592, 8.967, 11.127], [8.954, 5.356, 10.821], [4.936, 7.319, 14.691], [1.194, 2.421, 5.473], [0.856, 8.887, 6.689], [7.819, 4.349, 10.328], [4.861, 2.137, 6.805], [2.404, 6.354, 6.546], [0.125, 1.775, 7.798], [9.85, 9.445, 10.588], [1.341, 10.381, 6.252], [5.27, 7.155, 8.422], [6.27, 3.005, 6.817], [5.158, 4.375, 8.666], [3.523, 2.969, 10.63], [2.65, 1.569, 11.016], [4.586, 6.068, 12.346], [3.773, 2.955, 5.898], [7.704, 4.504, 8.701], [9.052, 8.147, 12.702], [5.13, 3.657, 13.112], [3.962, 6.274, 6.177], [1.108, 8.76, 8.287], [2.479, 8.041, 10.4], [6.443, 4.4, 7.67], [5.823, 9.786, 6.721], [7.312, 9.922, 6.132], [7.566, 0.213, 10.586], [1.628, 7.661, 5.951], [5.878, 5.032, 12.575], [7.226, 1.67, 11.155], [0.986, 2.712, 8.778], [5.941, 8.342, 9.278], [6.418, 5.698, 6.678], [5.719, 9.681, 8.349], [3.337, 0.08, 11.006], [9.591, 0.373, 12.781], [4.353, 1.982, 8.356], [0.433, 1.247, 6.295], [5.031, 0.62, 6.247], [8.786, 10.09, 6.684], [9.999, 9.376, 12.238], [5.07, 8.58, 10.615], [3.656, 8.629, 12.746], [1.553, 7.498, 9.188], [9.752, 8.802, 6.421], [9.444, 0.815, 5.833], [1.853, 4.984, 5.856], [4.523, 2.98, 14.515], [-0.024, 5.313, 10.296], [3.96, 7.131, 13.45], [3.066, 3.635, 14.675], [5.345, 3.565, 15.784], [8.366, 0.802, 13.737], [5.879, 2.178, 10.41], [0.121, 3.906, 9.426], [8.699, 10.322, 8.3], [7.532, 8.302, 9.612], [6.425, 4.734, 11.064], [7.018, 5.633, 13.498], [0.192, 6.691, 9.479], [1.489, 1.675, 9.917], [2.088, 3.343, 7.79], [0.954, 5.483, 11.542], [8.47, 9.664, 9.758], [4.778, 2.989, 9.546], [8.278, 2.841, 10.753], [7.201, 1.496, 12.778], [5.295, 6.881, 6.821], [0.394, 0.394, 20.586], [7.181, 0.367, 24.174], [6.852, 9.117, 22.36], [4.191, 5.639, 20.036], [6.691, 0.104, 19.051], [2.864, 1.854, 18.808], [9.621, 0.372, 24.123], [4.324, 9.123, 22.164], [7.148, 7.767, 16.7], [1.714, 3.834, 18.814], [0.49, 3.866, 22.649], [1.93, 3.865, 24.175], [4.371, 7.371, 24.122], [8.326, 5.617, 23.749], [7.924, 5.96, 19.118], [7.18, 3.866, 24.178], [1.603, 2.116, 22.361], [9.661, 1.984, 20.027], [6.585, 7.391, 18.492], [-0.487, 0.042, 18.297], [6.942, 4.097, 18.728], [8.2, 0.643, 20.202], [1.931, 0.366, 24.175], [0.364, 5.462, 18.572], [3.147, 3.883, 20.324], [7.34, 0.192, 17.265], [6.853, 2.118, 22.362], [3.075, 5.616, 23.75], [3.076, 9.115, 23.749], [5.74, 3.868, 22.65], [0.288, 2.38, 18.356], [9.603, 5.48, 20.072], [9.718, 9.234, 19.906], [1.603, 9.117, 22.361], [5.629, 3.968, 20.476], [5.463, 7.342, 20.484], [7.843, 8.81, 19.287], [0.365, 3.81, 20.554], [1.586, 0.397, 16.073], [5.931, 2.154, 18.636], [1.774, 3.914, 16.852], [2.924, 7.286, 20.164], [4.385, 2.296, 20.035], [0.489, 0.367, 22.65], [8.326, 2.117, 23.751], [9.621, 3.872, 24.119], [9.575, 2.124, 22.165], [0.022, 7.352, 20.561], [7.181, 7.366, 24.174], [0.49, 7.367, 22.647], [8.326, 9.116, 23.75], [1.93, 7.365, 24.173], [9.574, 9.126, 22.163], [9.574, 5.626, 22.164], [3.981, 8.964, 20.076], [9.408, 7.432, 15.272], [5.1, 0.358, 20.476], [1.558, 7.263, 18.473], [1.603, 5.615, 22.36], [1.439, 0.561, 18.014], [5.74, 7.367, 22.649], [2.346, 9.444, 18.909], [5.74, 0.366, 22.648], [8.441, 3.635, 19.94], [6.853, 5.616, 22.363], [9.622, 7.372, 24.12], [-0.217, 8.145, 18.241], [3.076, 2.116, 23.751], [4.325, 2.122, 22.166], [4.37, 3.871, 24.122], [4.371, 0.368, 24.121], [4.324, 5.625, 22.165], [2.162, 1.834, 12.531], [-0.335, 3.631, 15.977], [6.84, 1.903, 16.054], [2.574, 6.417, 13.881], [0.422, 4.621, 14.117], [5.487, 5.607, 18.329], [8.807, 1.932, 14.842], [4.48, 1.359, 14.505], [2.531, 0.166, 14.096], [8.991, 9.14, 16.667], [7.774, 10.059, 14.593], [0.979, 9.141, 12.889], [2.175, 7.342, 16.69], [0.262, 6.83, 13.698], [7.95, 3.529, 17.139], [5.294, 9.06, 18.578], [3.462, 5.481, 16.183], [2.249, 4.236, 12.78], [7.336, 7.65, 14.354], [2.91, 5.525, 18.484]]}, "notes_on_the_results": {"known_limit": "Where our DFT code holds a lanthanide's 4f shell in the core, it uses pslibrary's PAW files with an added f projector. That projector was set by agreement with VASP, so a repeat in VASP isn't wholly independent. "}, "run_times": ["melt and quench of 2 cells with the learned potential PET-MAD, 64 runs (164 atoms): 2,054 to 5,279 s each on 4 vCPUs (AMD EPYC, Intel Xeon).", "r²SCAN relaxation in VASP, 128 runs (164 atoms): 1,186 to 5,922 s each on 16 vCPUs (AMD EPYC, Intel Xeon).", "HSE06 single point in VASP, 4 runs (164 atoms): 1,214 to 2,394 s each on 16 vCPUs (AMD EPYC)."]}